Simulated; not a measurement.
{"molecule": "InMe2Cl", "what": "The cross section and rate for the ionisation of chlorodimethylindium by electrons, with its polarisability, in the gas", "formula": "C2H6ClIn", "ligands": {"Me": "methyl"}, "about": "Each species is calculated as one molecule in vacuum, in its lowest form found. Molecules are chosen to fill series, and some have never been made.", "series": ["The ions of MMe2Cl, in the gas", "The ions of InClX2, in the gas", "The ions of InMe2X, in the gas", "The ions of InMeₙCl, in the gas", "The ions of InMe₃₋ₙClₙ, in the gas"], "method": {"structure": "The lowest form found of the neutral, a singlet, from starts that the learned potential OrbMol-v2 proposed. It was relaxed in ωB97X-D3(BJ), in PySCF.", "cross_section": "The binary-encounter-Bethe (BEB) model of Kim and Rudd (Phys. Rev. A 50, 3954), a formula with no fitted constant, on the binding and kinetic energies of Hartree–Fock orbitals from PySCF 2.15.1. Those are in def2-TZVP. The level with the largest share (99%) of the orbital that ωB97X-D3(BJ)'s ion lacks is moved to ωB97M-V's vertical ionisation energy, as is any that lies above that, and the others keep Hartree–Fock's energies, which are often too deep. The rates depend strongly on those levels, so they're rougher than the peak. It's the total over all the ions that a collision gives, but leaves out excitation followed by autoionisation. Orbitals of like energies are listed together. Atoms beyond Ne have that basis uncontracted, and SBKJC core potentials, after Huo and Kim (Chem. Phys. Lett. 319, 576). Ionisation from those cores is left out.", "on_G₀W₀'s_levels": "The same sum, on ωB97X-D3(BJ)'s orbitals in that basis, with their binding energies from PySCF's G₀W₀ (density-fitted, by analytic continuation), and with no level moved. Each estimates a band of the photoelectron spectrum, without spin–orbit coupling, though beyond about 20 eV a real band often breaks up into satellites. Levels that DFT puts deeper than 40 eV only keep DFT's energies, and are marked so. A level's make-up is Löwdin's, in the free atoms' orbitals.", "dipole_and_polarisability": "ωB97M-V without its VV10 term, in PySCF, with all electrons in x2c-TZVPPall and diffuse functions. The polarisability is the electronic part alone, from the dipole in small static fields."}, "checks_against_measurements": ["On 13 measured peak cross sections of main-group molecules (etchants, CO2 and halides of Si, Ga, Ge and Sn), BEB on Hartree–Fock's levels is off by a mean of 1.54 Å² (20.6%), and it misses the limits that were set beforehand (20% in values, 50% in their differences, and 85% of those with the right sign). Its mean signed error is -9.8%, and its largest is 3.71 Å². Its differences between related molecules are 38% off, and 10 of the 11 that are clearly not zero have the right sign. On those 13, BEB on G₀W₀'s levels is off by 22.7%, and misses the limits too. On 7 more (alcohols, oxides of nitrogen and C2H2), which are too few to judge, the two are off by 12.5% and 20.6%, or 16.1% and 19.5% with a rough value for SiMe4.", "The rates, and the cross sections away from the peak, aren't checked.", "On 240 measured photoelectron bands up to 20 eV, of 50 small closed-shell molecules with no metal (matched in order), G₀W₀ is off by a mean of 0.24 eV (1.6%) and at most 1.0 eV, which passes the limit of 3% that was set beforehand. On 58 measured first bands of closed shells, many with heavy atoms, G₀W₀ is off by a mean of 0.15 eV (1.3%) and at most 0.5 eV, which passes the limit of 3% that was set beforehand. Radicals' aren't checked.", "On 16 measured polarisabilities (of hydrides, halides, three metallocenes and OsO4), ωB97M-V is off by a mean of 0.31 Å³ (3.6%), which passes the limit of 6% that was set beforehand, as do its trends. It had no case like this one, so this counts as unchecked."], "vertical_ionisation_energy_eV": {"ωB97M-V": 9.8, "PBE0-D3(BJ)": 9.46, "r²SCAN-D4": 9.26, "B2GP-PLYP-D3(BJ)": 9.71, "CCSD(T)": 9.82}, "Hartree–Fock_orbitals_[binding_eV,kinetic_eV,electrons]": [[10.3, 30.9, 2, "moved to the ionisation energy"], [11.4, 28.7, 2], [11.6, 22.5, 2], [11.8, 22.8, 2], [14.4, 23.0, 2], [15.2, 25.9, 8], [25.0, 44.2, 2], [25.1, 38.9, 2], [27.2, 58.5, 2], [28.3, 117.8, 8], [29.1, 75.8, 2], [97.6, 89.6, 6], [144.9, 59.7, 2], [305.3, 435.9, 4]], "BEB_cross_section_Å²": {"10 eV": 0.0271, "12 eV": 0.453, "15 eV": 1.86, "20 eV": 4.97, "30 eV": 8.97, "50 eV": 12.4, "70 eV": 13.1, "100 eV": 12.7, "200 eV": 10.1, "500 eV": 6.05, "1000 eV": 3.7}, "its_peak": {"eV": 73, "Å²": 13.1}, "BEB_rate_coefficient_for_Maxwellian_electrons_m³_per_s": {"kT = 2 eV": {"value": 3e-16, "with_the_methods'_highest_and_lowest_ionisation_energies": [3e-16, 3.6e-16]}, "kT = 3 eV": {"value": 2.6e-15, "with_the_methods'_highest_and_lowest_ionisation_energies": [2.6e-15, 2.9e-15]}, "kT = 5 eV": {"value": 1.7e-14, "with_the_methods'_highest_and_lowest_ionisation_energies": [1.7e-14, 1.8e-14]}, "kT = 10 eV": {"value": 9.1e-14, "with_the_methods'_highest_and_lowest_ionisation_energies": [9.1e-14, 9.4e-14]}}, "on_G₀W₀'s_levels": {"G₀W₀_levels_[binding_eV,kinetic_eV,electrons,make-up]": [[9.9, 31.5, 2, "54% C 2p, 34% Cl 3p"], [10.8, 29.5, 2, "60% Cl 3p, 25% C 2p"], [11.0, 23.4, 4, "79% Cl 3p"], [13.8, 24.0, 2, "39% C 2p, 29% In 5s"], [14.4, 26.4, 8, "57% C 2p, 36% H 1s"], [22.1, 42.7, 2, "46% C 2s, 36% H 1s"], [22.1, 49.2, 2, "40% C 2s, 33% H 1s"], [23.4, 71.2, 2, "49% In 4d, 40% Cl 3s"], [24.8, 114.5, 8, "94% In 4d"], [24.9, 61.0, 2, "47% In 4d, 46% Cl 3s"], [85.4, 89.9, 6, "100% In 4p", "DFT's"], [128.5, 60.5, 2, "99% In 4s", "DFT's"], [279.5, 435.5, 4, "99% C 1s", "DFT's"]], "BEB_cross_section_Å²": {"10 eV": 0.0139, "12 eV": 0.678, "15 eV": 2.39, "20 eV": 5.78, "30 eV": 10.2, "50 eV": 13.8, "70 eV": 14.5, "100 eV": 14.0, "200 eV": 11.1, "500 eV": 6.61, "1000 eV": 4.04}, "its_peak": {"eV": 71, "Å²": 14.5}, "BEB_rate_coefficient_for_Maxwellian_electrons_m³_per_s": {"kT = 2 eV": 3.8e-16, "kT = 3 eV": 3.2e-15, "kT = 5 eV": 2.1e-14, "kT = 10 eV": 1e-13}, "agreement": "Its first level, at 9.89 eV, is 1% above ωB97M-V's vertical ionisation energy. Its peak is 11% above that on Hartree–Fock's levels, and its rate at kT = 3 eV is 22% above theirs."}, "in_ωB97M-V": {"dipole_moment_D": 3.72, "mean_polarisability_Å³": 11.5}, "atoms_in_ωB97X-D3(BJ)_Å": "In 0.000 0.000 0.000; C -0.380 -1.538 1.418; H -1.458 -1.619 1.570; H 0.073 -1.259 2.371; H 0.012 -2.504 1.101; C 0.899 0.248 -1.911; H 0.149 0.630 -2.607; H 1.694 0.991 -1.833; H 1.311 -0.682 -2.301; Cl -0.832 2.062 0.790", "run_times": ["ωB97X-D3(BJ) relaxations of a neutral species, with its vibrations, and its single points in four functionals and with spin–orbit coupling, and its ions at that structure, its Hartree–Fock orbitals and its dipole in small fields, in PySCF (10 atoms): 675 s on 4 vCPUs (AMD EPYC).", "ωB97X-D3(BJ) single points of a neutral and its cation, with the neutral's Hartree–Fock orbitals and G0W0 levels, in PySCF (10 atoms): 40 s on 4 vCPUs (AMD EPYC)."]}